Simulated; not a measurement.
{"formula": "ScRu2Sn", "space_group": "Fm-3m", "property": "plasma frequency and Fermi velocity", "method": {"name": "r²SCAN", "program": "The DFT code and BoltzTraP2 26.3.1", "known_error": "In our tests on 28 metals, its plasma frequencies missed the measured ones by 13% in the median and were mostly too high, most of all in the magnets Fe and FeSn, at 1.7 and 2.6 times the measured."}, "notes": ["BoltzTraP2 interpolated the bands from 120 irreducible k-points. The sums over the Fermi surface are at 300 K, without spin–orbit coupling. The plasma frequency is Drude's, unscreened. All electrons are taken to have one mean free path λ, which isn't calculated. Correlations that make electrons heavier are left out."], "values": {"plasma_frequency_eV": 3.91, "rms_fermi_velocity_1e5_m_per_s": 3.23, "resistivity_times_mean_free_path_1e-16_ohm_m2": 11.5}, "structure": {"cell": {"a": 6.381}, "sites": [["Sc", "4a", 0, 0, 0], ["Ru", "8c", 0.25, 0.25, 0.25], ["Sn", "4b", 0.5, 0.5, 0.5]], "relaxed_in": "r²SCAN", "starting_structure": "a calculated one from the Materials Project"}, "ground_state": {"method": "r²SCAN", "program": "dft", "energy_above_hull_meV_per_atom": 0, "magnetic_order": "none"}, "notes_on_the_results": {"notes": ["On their own k-mesh, these sums have 0.91 states per eV and atom at the Fermi level."]}, "run_times": {"this_property": ["r²SCAN single point with band energies, 3 runs (4 atoms, 9×9×9 k-mesh): from 6 s (bands at 47 k-points) to 12 s (bands at 320 k-points) on 4 vCPUs (AMD EPYC), summing to 25 s.", "BoltzTraP2, band interpolation and Boltzmann transport, 2 runs (4 atoms, 6 bands): 6 s (120 irreducible k-points) and 7 s (47 irreducible k-points) on 4 vCPUs (AMD EPYC).", "Together these used 2.5 vCPU-minutes."]}}